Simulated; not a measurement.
{"material": "amorphous SiO₂/largely crystalline HfO₂ with an oxide layer of 50% Ga and 50% Sc", "family": "dipole layers between amorphous silica and largely crystalline hafnia", "design": {"dopant": "Ga", "codopant": "Sc", "share": 50}, "added_cations_1e14_per_cm2": {"Ga": 3.63, "Sc": 3.63}, "method": "Learned potentials made this structure. NEP89 quenched the two films, and PET-MAD relaxed them, and then, with every mass set to 25 u, melted the middle of the stack at 5000 K, held it at 3200 K for 4.5 ps, cooled it to 1400 K in 9 ps and then to 100 K, and relaxed it. r²SCAN at 500 eV (PAW, Γ point, dipole correction) then relaxed it for up to 12 steps, towards 0.12 eV/Å. Atoms tagged 0 stayed where the potentials put them, and those tagged 2 moved as one body. The undoped stacks' and crystalline oxides' values were calculated beforehand in the DFT code, with the same PAW files. A threshold shift is the vacuum step of a blank, which is the same stack with a layer of HfO₂, less this stack's.", "check_against_measurements": "This method missed its check: for six elements, differences between mean shifts were 0.32 V off, where 0.25 was allowed and predicting no change gives 0.44. That supports a large change's direction, and not its size. The other quantities are unchecked. No measured shift was compared for Ga. Measured with Sc alone, in other stacks: −0.05 V for a whole film of its oxide, with fixed charge taken out (Adachi et al., ECS Transactions 11(4), 157, 2007).", "limits": "There is no silicon channel, gate metal or fixed charge, and the layer was put at the interface by hand. The potentials have no explicit long-range electrostatics. PET-MAD's energies favour large dipoles more than r²SCAN's do, so it probably exaggerates differences between layers. The slab's free faces can set its gap. The melt's height is fixed by an assumed volume for each oxide, which the added thickness mostly repeats.", "note": "This is one small glass. Its step scatters from glass to glass by 0.6 to 1.2 V, depending on the layer, so only the mean of many is a prediction. A state's shares are as the DFT code divides it among the atoms, and another division would give other shares.", "zero_of_the_shifts": "The blank only adds HfO₂ to HfO₂, which should shift nothing, yet its vacuum step lies 0.26 ± 0.05 V from that of the stack with no layer, for an unknown cause. So the zero of these shifts is unsure by about that much, and those from the blank were mostly more negative than the measured ones. This layer's mean shift is negative from the blank and positive from the stack with no layer, so the calculation doesn't show which way it moves a threshold.", "threshold_shift_of_all_cells_V": {"mean": -0.052, "standard_error": 0.061, "cells": 126, "mean_from_the_stack_with_no_layer": 0.207}, "r2SCAN": {"vacuum_step_hafnia_less_silica_eV": -1.975, "slab_gap_eV": 4.286, "highest_filled_state_shares": {"O": 0.96, "Si": 0.02, "Hf": 0.0, "Sc": 0.0, "Ga": 0.01}, "lowest_empty_state_shares": {"O": 0.4, "Si": 0.0, "Hf": 0.6, "Sc": 0.0, "Ga": 0.0}, "threshold_shift_V": 0.079, "largest_force_left_eV_per_angstrom": 0.084, "dopants": {"Ga": {"effective_coordination_number": 3.87, "oxygen_bond_angstrom": 1.852, "share_of_its_oxygens_on_Si": 0.36, "share_of_its_oxygens_on_Hf": 0.57}, "Sc": {"effective_coordination_number": 4.64, "oxygen_bond_angstrom": 2.071, "share_of_its_oxygens_on_Si": 0.44, "share_of_its_oxygens_on_Hf": 0.5}}, "Si_O_Si_bridges": 44, "oxygens_on_one_Si": 9, "O_O_bonds": 0}, "structure_from_the_learned_potentials": {"cell_angstrom": [10.5, 10.5, 29.0], "elements": "O O O O Si Si O Si Si Si Si O O Si O O O O Si O O O Si O O O Si Si O Si Si Si Si O O O O Si O O O Si O Si O O O O Si O O O O O O Si Si O Si O O O O O Si O O O O Si O O Hf O O O O O O O O O O O O O O Hf O Hf O Hf O O Hf O O O O O Hf Hf O Hf O O O O O Hf O Hf Hf Hf O Hf O Hf O Hf O O O O O O Hf Hf Hf O Hf O O O Hf Hf Hf O O O O Hf Hf O O O Sc Ga Sc O O Ga O O Sc O Sc O O Ga O O Ga O", "tags": "11100110101111110100100100100100010101110111101110000011010011101010010111211112112221122211221212112121222222211222121212121112221211212112111211111111111111111111", "positions_angstrom": [[1.317, 3.7, 11.448], [9.116, 5.939, 11.429], [0.425, 5.43, 13.199], [1.158, 9.436, 7.498], [10.282, 9.322, 8.304], [7.695, 5.776, 12.19], [5.227, 10.28, 10.69], [3.871, 9.848, 6.812], [1.034, 3.908, 13.093], [7.702, 5.45, 6.763], [3.918, 0.182, 9.727], [4.416, 7.279, 11.332], [1.107, 6.213, 10.754], [8.478, 6.464, 14.969], [5.072, 7.929, 14.025], [2.173, 0.81, 13.93], [6.388, 6.367, 6.564], [8.874, 0.38, 14.396], [8.786, 3.986, 9.157], [4.925, 8.612, 6.642], [10.316, 4.325, 9.426], [4.45, 1.598, 9.134], [5.206, 7.167, 7.325], [8.822, 9.81, 11.836], [5.641, 7.363, 8.89], [8.546, 9.056, 5.724], [3.935, 7.727, 12.858], [4.771, 2.083, 7.62], [7.656, 3.997, 6.029], [1.198, 4.73, 10.13], [1.164, 9.407, 5.886], [3.706, 4.853, 8.22], [9.131, 0.048, 6.127], [4.7, 5.089, 9.538], [3.899, 6.18, 7.285], [7.909, 3.512, 10.366], [9.299, 10.493, 7.757], [7.455, 2.972, 11.781], [4.101, 0.984, 12.698], [6.036, 2.237, 11.589], [9.624, 7.906, 7.843], [10.354, 9.377, 11.503], [3.116, 9.104, 12.68], [8.306, 0.398, 12.886], [0.812, 10.415, 12.273], [0.422, 7.996, 5.478], [2.677, 0.327, 10.742], [6.622, 6.136, 11.07], [5.299, 6.473, 10.225], [3.931, 3.467, 7.388], [6.352, 2.299, 7.488], [4.395, 0.877, 6.577], [0.125, 0.099, 5.42], [2.744, 9.601, 5.627], [6.653, 0.205, 13.06], [2.523, 0.071, 12.408], [9.46, 7.758, 6.208], [0.085, 7.982, 12.287], [7.792, 2.586, 6.834], [8.871, 6.288, 5.988], [7.777, 6.691, 13.51], [5.894, 0.879, 17.73], [2.853, 6.654, 13.323], [8.246, 1.367, 5.845], [5.517, 0.751, 11.963], [8.867, 2.793, 8.046], [2.54, 3.944, 13.794], [2.251, 5.004, 8.919], [7.91, 5.144, 8.369], [0.072, 6.422, 11.963], [3.472, 9.816, 8.4], [0.007, 9.329, 9.898], [1.999, 2.579, 17.84], [3.073, 7.707, 17.946], [1.478, 9.467, 23.577], [8.266, 7.754, 18.052], [0.427, 9.615, 19.344], [7.167, 6.483, 15.976], [5.718, 5.951, 19.53], [6.72, 5.969, 23.579], [3.168, 9.426, 19.881], [3.148, 4.352, 18.04], [1.792, 7.716, 21.76], [9.536, 9.472, 23.527], [9.532, 5.976, 23.534], [0.572, 1.781, 16.526], [0.599, 4.246, 17.658], [5.573, 0.719, 23.148], [4.323, 4.226, 21.567], [8.165, 5.972, 22.058], [5.708, 7.677, 17.637], [4.492, 7.712, 19.408], [4.322, 0.719, 21.562], [7.048, 4.221, 21.764], [7.157, 5.999, 18.106], [7.047, 0.72, 21.763], [3.184, 6.026, 19.911], [4.278, 5.979, 23.525], [8.431, 5.986, 19.87], [0.459, 5.914, 19.66], [5.577, 4.22, 23.151], [4.475, 0.77, 19.382], [7.047, 7.721, 21.766], [4.55, 4.201, 19.482], [1.796, 0.719, 21.76], [9.575, 0.72, 21.573], [9.534, 2.47, 23.528], [6.721, 9.471, 23.58], [1.793, 4.223, 21.754], [2.91, 9.468, 22.044], [4.28, 9.472, 23.517], [9.711, 0.71, 19.536], [1.932, 9.366, 18.059], [0.33, 0.718, 23.155], [9.574, 4.223, 21.575], [5.572, 7.72, 23.152], [1.195, 9.471, 16.072], [0.331, 4.219, 23.155], [9.475, 7.716, 15.172], [0.328, 7.718, 23.158], [5.649, 9.491, 19.524], [1.477, 5.965, 23.578], [8.432, 9.426, 19.959], [1.477, 2.472, 23.571], [8.437, 4.273, 17.988], [3.173, 2.483, 19.813], [7.224, 2.441, 18.215], [2.913, 5.97, 22.046], [8.163, 9.471, 22.056], [4.28, 2.471, 23.516], [9.862, 4.189, 19.425], [6.721, 2.47, 23.575], [5.485, 2.315, 14.951], [2.895, 0.647, 17.993], [8.165, 2.47, 22.054], [9.709, 7.7, 19.454], [2.912, 2.472, 22.042], [5.698, 2.481, 19.679], [8.44, 2.483, 19.909], [9.575, 7.717, 21.574], [0.435, 2.322, 19.333], [1.863, 5.948, 18.164], [7.067, 9.487, 18.099], [4.322, 7.719, 21.564], [1.745, 6.244, 15.997], [0.512, 7.605, 17.824], [0.443, 0.64, 14.916], [5.876, 7.818, 15.649], [9.726, 3.414, 15.987], [7.938, 2.397, 16.239], [9.205, 5.092, 15.283], [4.916, 3.697, 16.148], [3.289, 2.683, 16.23], [5.891, 4.077, 17.691], [3.53, 2.211, 14.309], [4.559, 5.329, 15.494], [6.902, 0.92, 15.396], [0.174, 2.901, 14.042], [6.71, 9.478, 16.037], [2.949, 5.584, 14.735], [8.524, 1.886, 12.294], [7.408, 4.263, 12.741], [0.593, 7.701, 15.898], [8.413, 0.599, 18.034]]}, "structure_after_r2SCAN": {"cell_angstrom": [10.5, 10.5, 29.0], "elements": "O O O O Si Si O Si Si Si Si O O Si O O O O Si O O O Si O O O Si Si O Si Si Si Si O O O O Si O O O Si O Si O O O O Si O O O O O O Si Si O Si O O O O O Si O O O O Si O O Hf O O O O O O O O O O O O O O Hf O Hf O Hf O O Hf O O O O O Hf Hf O Hf O O O O O Hf O Hf Hf Hf O Hf O Hf O Hf O O O O O O Hf Hf Hf O Hf O O O Hf Hf Hf O O O O Hf Hf O O O Sc Ga Sc O O Ga O O Sc O Sc O O Ga O O Ga O", "tags": "11100110101111110100100100100100010101110111101110000011010011101010010111211112112221122211221212112121222222211222121212121112221211212112111211111111111111111111", "positions_angstrom": [[1.296, 3.717, 11.397], [9.061, 5.93, 11.377], [0.352, 5.44, 13.137], [1.158, 9.436, 7.498], [10.282, 9.322, 8.304], [7.642, 5.757, 12.135], [5.153, 10.252, 10.669], [3.871, 9.848, 6.812], [0.955, 3.926, 13.016], [7.702, 5.45, 6.763], [3.866, 0.203, 9.708], [4.352, 7.297, 11.25], [1.053, 6.241, 10.707], [8.374, 6.517, 14.859], [4.936, 7.979, 13.914], [2.109, 0.894, 13.825], [6.388, 6.367, 6.564], [8.789, 0.378, 14.337], [8.786, 3.986, 9.157], [4.925, 8.612, 6.642], [10.308, 4.337, 9.397], [4.45, 1.598, 9.134], [5.206, 7.167, 7.325], [8.736, 9.787, 11.779], [5.641, 7.363, 8.89], [8.546, 9.056, 5.724], [3.822, 7.765, 12.739], [4.771, 2.083, 7.62], [7.656, 3.997, 6.029], [1.18, 4.755, 10.095], [1.164, 9.407, 5.886], [3.706, 4.853, 8.22], [9.131, 0.048, 6.127], [4.69, 5.074, 9.529], [3.899, 6.18, 7.285], [7.895, 3.512, 10.353], [9.299, 10.493, 7.757], [7.4, 2.964, 11.746], [4.056, 0.974, 12.649], [5.981, 2.231, 11.53], [9.624, 7.906, 7.843], [10.281, 9.377, 11.484], [3.0, 9.134, 12.556], [8.228, 0.374, 12.83], [0.716, 10.44, 12.254], [0.422, 7.996, 5.478], [2.602, 0.426, 10.69], [6.561, 6.104, 11.038], [5.26, 6.471, 10.193], [3.931, 3.467, 7.388], [6.352, 2.299, 7.488], [4.395, 0.877, 6.577], [0.125, 0.099, 5.42], [2.744, 9.601, 5.627], [6.58, 0.197, 13.011], [2.439, 0.118, 12.336], [9.46, 7.758, 6.208], [0.005, 7.987, 12.274], [7.792, 2.586, 6.834], [8.871, 6.288, 5.988], [7.671, 6.73, 13.407], [5.765, 0.919, 17.517], [2.722, 6.7, 13.179], [8.246, 1.367, 5.845], [5.462, 0.749, 11.912], [8.867, 2.793, 8.046], [2.446, 3.983, 13.73], [2.251, 5.004, 8.919], [7.91, 5.144, 8.369], [0.01, 6.437, 11.907], [3.472, 9.816, 8.4], [0.001, 9.327, 9.896], [1.886, 2.629, 17.655], [2.944, 7.767, 17.733], [1.334, 9.511, 23.365], [8.138, 7.794, 17.866], [0.285, 9.675, 19.12], [7.05, 6.493, 15.843], [5.573, 5.99, 19.364], [6.577, 6.012, 23.368], [3.022, 9.47, 19.676], [3.022, 4.419, 17.846], [1.649, 7.76, 21.549], [9.392, 9.516, 23.316], [9.388, 6.02, 23.323], [0.444, 1.82, 16.389], [0.482, 4.292, 17.484], [5.429, 0.763, 22.937], [4.179, 4.27, 21.355], [8.021, 6.016, 21.846], [5.577, 7.697, 17.48], [4.344, 7.756, 19.206], [4.179, 0.763, 21.35], [6.904, 4.265, 21.552], [7.025, 6.026, 17.947], [6.903, 0.764, 21.552], [3.031, 6.083, 19.707], [4.135, 6.023, 23.314], [8.288, 6.029, 19.675], [0.31, 5.974, 19.466], [5.433, 4.264, 22.94], [4.345, 0.808, 19.168], [6.903, 7.765, 21.555], [4.411, 4.253, 19.28], [1.652, 0.763, 21.548], [9.431, 0.764, 21.362], [9.391, 2.514, 23.317], [6.578, 9.515, 23.368], [1.649, 4.267, 21.543], [2.767, 9.512, 21.832], [4.136, 9.515, 23.305], [9.581, 0.765, 19.326], [1.805, 9.418, 17.846], [0.186, 0.762, 22.943], [9.43, 4.267, 21.363], [5.428, 7.764, 22.941], [1.096, 9.52, 15.872], [0.187, 4.263, 22.944], [9.331, 7.794, 15.057], [0.184, 7.761, 22.947], [5.506, 9.538, 19.324], [1.333, 6.009, 23.366], [8.291, 9.478, 19.754], [1.334, 2.516, 23.36], [8.317, 4.306, 17.803], [3.029, 2.531, 19.604], [7.09, 2.485, 18.028], [2.769, 6.014, 21.835], [8.019, 9.514, 21.844], [4.136, 2.515, 23.304], [9.737, 4.237, 19.23], [6.577, 2.514, 23.364], [5.422, 2.399, 14.799], [2.776, 0.689, 17.792], [8.021, 2.514, 21.843], [9.578, 7.759, 19.247], [2.768, 2.516, 21.83], [5.551, 2.521, 19.476], [8.297, 2.521, 19.71], [9.431, 7.761, 21.362], [0.295, 2.373, 19.15], [1.719, 5.999, 17.971], [6.944, 9.519, 17.922], [4.178, 7.763, 21.352], [1.61, 6.294, 15.83], [0.382, 7.662, 17.631], [0.348, 0.704, 14.75], [5.748, 7.818, 15.509], [9.597, 3.449, 15.838], [7.819, 2.446, 16.073], [9.127, 5.16, 15.161], [4.826, 3.785, 15.967], [3.229, 2.721, 16.094], [5.773, 4.14, 17.521], [3.483, 2.272, 14.168], [4.457, 5.426, 15.342], [6.778, 0.949, 15.282], [0.072, 2.906, 13.92], [6.58, 9.483, 15.877], [2.835, 5.651, 14.598], [8.452, 1.858, 12.243], [7.354, 4.252, 12.713], [0.478, 7.761, 15.702], [8.271, 0.638, 17.834]]}, "run_times": ["melt and quench of 2 cells with the learned potential PET-MAD, 64 runs (164 atoms): 2,582 to 6,351 s each on 4 vCPUs (AMD EPYC, Intel Xeon).", "r²SCAN relaxation, 127 runs (164 atoms): 113 to 1,102 s each on 16 vCPUs (AMD EPYC, Intel Xeon).", "HSE06 single point, 4 runs (164 atoms): 692 to 893 s each on 16 vCPUs (AMD EPYC, Intel Xeon)."]}